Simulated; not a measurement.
{"formula": "Zr2Pd2InBi", "space_group": "I-42d", "property": "lattice thermal conductivity", "of": {"temperature_K": 300}, "method": {"name": "the phonons' Boltzmann equation with three-phonon, four-phonon and isotope scattering, and wave-like tunnelling between branches, on forces from r²SCAN", "program": "The DFT code, phono3py 4.13 and FourPhonon 1.3, with our own scripts for the force constants", "known_error": "In our test of r²SCAN near 300 K on 44 crystals that are bonded in three dimensions, it lay typically 13% above single crystals' measured values and 50% above polycrystals', and one in ten was off by a factor of 2."}, "notes": ["The crystal is taken as perfectly ordered, and any mixing of its elements on one kind of site, as in a solid solution, would usually lower the conductivity, and greatly if their masses differ widely.", "The conductivity is a mean over directions, for the perfect lattice as it is at 0 K, whether or not that survives to this temperature.", "The force constants were fitted to the forces in 118 randomly displaced supercells, with Born charges found by perturbation theory with r²SCAN.", "The strongest bonds set the cubic forces' share, which says little of a loosely held atom.", "The carriers' medians are weighted by the heat that each mode carries, and that of the free path needn't be the product of the other two. These medians follow whichever modes still carry the heat, so more scattering can raise them.", "Branches are counted from the lowest at each wavevector.", "The phonons' mesh has 810 wavevectors, and a listed mode's share of the heat is that of all its equivalent wavevectors together. The modes nearest Γ also stand for the longer waves that the mesh misses, so their shares, and those of the lowest frequencies, depend on the mesh.", "Tunnelling between branches is in the conductivity, and is left out of the shares of the heat and of the medians.", "Wavevectors q are in the reciprocal axes of the conventional cell.", "The vibrations are calculated without spin–orbit coupling, which can shift them with such heavy atoms.", "The remaining notes are on the crystal's structure and ground state.", "Without spin–orbit coupling, the gap in r²SCAN of a compound of Pb, Bi or Po can be far wider than the real one, as it is in PbTe and Bi₂Te₃."], "values": {"conductivity_W_per_m_K": 7.6, "conductivity_by_axis_W_per_m_K": {"a": 7.7, "b": 7.7, "c": 7.4}, "isotopically_pure_conductivity_W_per_m_K": 7.7, "conductivity_in_100_nm_grains_W_per_m_K": 3.7, "conductivity_by_axis_within_one_100_nm_grain_W_per_m_K": {"a": 3.8, "b": 3.8, "c": 3.6}, "frequency_below_which_heat_is_carried_in_100_nm_grains_cm-1": {"50%": 58, "90%": 146}, "percent_of_heat_by_the_lowest_three_branches_in_100_nm_grains": 71, "lattice_thermal_diffusivity_mm2_per_s": 4.2, "isochoric_heat_capacity_MJ_per_m3_K": 1.8, "heat_carriers": {"median_free_path_nm": 100, "median_speed_km_per_s": 2.3, "median_lifetime_ps": 34, "percent_of_heat_capacity_that_carries_half_the_heat": 0.66}, "frequency_below_which_heat_is_carried_cm-1": {"50%": 41, "90%": 98}, "percent_of_heat_by_frequency_cm-1": {"0 to 20": 16, "20 to 40": 32, "40 to 60": 24, "60 to 80": 15, "80 to 100": 3, "100 to 120": 2, "120 to 140": 1, "140 to 160": 3, "over 160": 3}, "percent_of_heat_by_branch": {"1": 26, "2": 27, "3": 32, "4": 2, "5": 1, "6": 1, "7 to 36": 12}, "modes_that_carry_the_most_heat": [{"branch": 3, "at": "q = (1/9, 0, 0)", "equivalent_wavevectors": 4, "frequency_cm-1": 26, "speed_km_per_s": 4.4, "lifetime_ps": 130, "percent_of_heat": 5.2}, {"branch": 3, "at": "q = (1/9, 0, 1/5)", "equivalent_wavevectors": 8, "frequency_cm-1": 35, "speed_km_per_s": 4.4, "lifetime_ps": 70, "percent_of_heat": 4.4}, {"branch": 2, "at": "q = (1/9, 0, 0)", "equivalent_wavevectors": 4, "frequency_cm-1": 14, "speed_km_per_s": 2.5, "lifetime_ps": 270, "percent_of_heat": 3.4}, {"branch": 1, "at": "q = (1/9, 0, 0)", "equivalent_wavevectors": 4, "frequency_cm-1": 14, "speed_km_per_s": 2.4, "lifetime_ps": 280, "percent_of_heat": 3.3}, {"branch": 3, "at": "q = (0, 0, 1/5)", "equivalent_wavevectors": 2, "frequency_cm-1": 23, "speed_km_per_s": 4.3, "lifetime_ps": 190, "percent_of_heat": 3.0}, {"branch": 2, "at": "q = (1/9, 0, 1/5)", "equivalent_wavevectors": 8, "frequency_cm-1": 19, "speed_km_per_s": 2.4, "lifetime_ps": 160, "percent_of_heat": 3.0}, {"branch": 3, "at": "q = (1/9, 1/9, 1/5)", "equivalent_wavevectors": 8, "frequency_cm-1": 44, "speed_km_per_s": 4.3, "lifetime_ps": 54, "percent_of_heat": 3.0}, {"branch": 1, "at": "q = (1/9, 0, 1/5)", "equivalent_wavevectors": 8, "frequency_cm-1": 17, "speed_km_per_s": 2.2, "lifetime_ps": 150, "percent_of_heat": 2.3}], "heat_capacity_weighted_anharmonic_linewidth_percent_of_frequency": 0.63, "cubic_forces_at_classical_thermal_displacements_percent_of_harmonic": 15, "four_phonon_percent_of_heat_carrying_phonons_scattering": 3, "tunnelling_percent_of_conductivity": 2}, "structure": {"cell": {"a": 6.414, "c": 12.87}, "sites": [["Zr", "8c", 0, 0, 0.2447], ["Pd", "8d", 0.247, 0.25, 0.125], ["In", "4a", 0, 0, 0], ["Bi", "4b", 0, 0, 0.5]], "relaxed_in": "r²SCAN", "starting_structure": "a calculated one from the Open Quantum Materials Database"}, "ground_state": {"method": "r²SCAN", "program": "dft", "energy_above_hull_meV_per_atom": 0, "magnetic_order": "none"}, "notes_on_the_results": {"notes": ["The conductivity would be 4% higher without four-phonon scattering, and 1% lower in the relaxation-time approximation.", "Our own correction for the longest sound waves, which phono3py's mesh samples poorly, gives 14% of the conductivity.", "The grains' walls are taken to scatter every phonon. The conductivity in grains includes 0.18 W/(m K) of tunnelling, which was calculated again with the walls' scattering added to the modes' widths. The values by axis within one grain include tunnelling.", "By the fitted force constants, the lowest optical mode at Γ is 82 cm⁻¹, moving the atoms mostly perpendicular to c, with 74% of its kinetic energy on Bi and 18% on Pd; and the lowest mode of the waves that double the cell, at the zone-boundary point q = (0, 0, 1), is 57 cm⁻¹, moving the atoms mostly perpendicular to c, with 39% of its kinetic energy on Bi, 29% on Pd, 18% on Zr and 15% on In. A mode can be low because its atoms are heavy, so these shares needn't show which atom is held most loosely.", "A separate calculation of its harmonic spectrum, by frozen waves, found no imaginary mode at its own wavevectors."]}, "run_times": {"this_property": ["Drawing of randomly displaced supercells: 1 s on 4 vCPUs (AMD EPYC).", "r²SCAN single point, 122 runs: from 16 s (36 atoms, 16 k-points) to 2.8 min (60 atoms, 60 k-points) on 16 vCPUs, summing to 90 min.", "r²SCAN DFPT permittivity and Born charges with their ground state (12 atoms, 147 k-points, further k-points of its own for the field's response): 74 s on 16 vCPUs (AMD EPYC).", "phono3py and FourPhonon, phonon Boltzmann transport with three-phonon scattering and randomly sampled four-phonon processes, after a fit of force constants to given forces (12 atoms, 810 three-phonon q-points): 3.9 min on 16 vCPUs (AMD EPYC).", "Together these used 25 vCPU-hours."]}}